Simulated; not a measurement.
{"formula": "Mn3Ir", "space_group": "Pm-3m", "property": "formation and cohesive energy", "units": {"formation energy": "eV per atom", "cohesive energy": "eV per atom"}, "notes": ["These energies are for 0 K, without zero-point motion, and without spin–orbit coupling unless their method names it.", "The starting structure is a calculated one from the Alexandria database, with 4 atoms in the primitive cell.", "Each ground state has the lowest of a few collinear magnetic orders, which needn't be the real crystal's.", "A method without structure_from relaxed the crystal itself. Its time sums all of its runs on this crystal, with any search of magnetic orders. A method with structure_from starts from that ground state, whose runs its time leaves out, and so does one with relaxed_again_from, which then relaxes the crystal by its own method. Runs on elements and free atoms, which many crystals share, are mostly left out too. Machines differ, so like runs' times can differ severalfold. K-points are counted before symmetry."], "calculated": {"learned potentials": [{"method": "MACE-MPA-0 (a learned potential that was trained on PBE), at its own relaxed structure and not DFT's", "program": "UPET 0.3.1; MACE 0.3.16; ASE 3.30", "values": {"formation energy": -0.121}, "vCPU_hours": 0.19, "longest_run": "The learned potentials MACE-MPA-0, PET-MAD, PET-OMat and PET-OMATPES, relaxation in each (6 atoms): 39 s on 4 vCPUs (AMD EPYC)", "time_is_shared_with": ["PET-OMATPES", "PET-OMat"]}, {"method": "PET-OMat (a learned potential that was trained on PBE), at its own relaxed structure and not DFT's", "program": "UPET 0.3.1; MACE 0.3.16; ASE 3.30", "values": {"formation energy": -0.135}, "vCPU_hours": 0.19, "longest_run": "The learned potentials MACE-MPA-0, PET-MAD, PET-OMat and PET-OMATPES, relaxation in each (6 atoms): 39 s on 4 vCPUs (AMD EPYC)", "time_is_shared_with": ["PET-OMATPES", "MACE-MPA-0"]}, {"method": "PET-OMATPES (a learned potential that was trained on r²SCAN), at its own relaxed structure and not DFT's", "program": "UPET 0.3.1; MACE 0.3.16; ASE 3.30", "notes": ["In our tests against r²SCAN, PET-OMATPES's formation energies were typically 0.05 eV too low for each Mn (with a scatter of 0.07)."], "values": {"formation energy": -0.352}, "vCPU_hours": 0.19, "longest_run": "The learned potentials MACE-MPA-0, PET-MAD, PET-OMat and PET-OMATPES, relaxation in each (6 atoms): 39 s on 4 vCPUs (AMD EPYC)", "time_is_shared_with": ["PET-OMat", "MACE-MPA-0"]}], "the local density approximation": [{"method": "LDA", "program": "our DFT code", "notes": ["Its PAW files were made for PBE, and in tests two programs' LDA formation energies typically differed by 0.01 eV per atom, and by 0.02 in oxides."], "values": {"formation energy": -0.067}, "magnetic_order": "ferrimagnetic", "vCPU_hours": 0.53, "longest_run": "Our DFT code, LDA single point (8 atoms, 432 k-points, spin-polarised, light settings): 67 s on 4 vCPUs (Intel Xeon)"}], "GGAs": [{"method": "AM05", "program": "VASP 6.6.1", "values": {"formation energy": -0.17}, "magnetic_order": "ferrimagnetic", "notes_on_the_results": {"notes": ["Its formation energy is from fcc Mn (space group Fm-3m, not its usual form) and fcc Ir (space group Fm-3m)."]}}, {"method": "BLYP", "program": "our DFT code", "values": {"formation energy": -0.195}, "magnetic_order": "ferrimagnetic", "vCPU_hours": 0.53, "longest_run": "Our DFT code, BLYP relaxation (8 atoms, 384 k-points, spin-polarised, 9 steps): 47 s on 4 vCPUs (Intel Xeon)"}, {"method": "PBE", "program": "VASP 6.6.1", "values": {"formation energy": -0.179}, "magnetic_order": "ferrimagnetic"}, {"method": "PBE", "program": "our DFT code", "values": {"formation energy": -0.176}, "magnetic_order": "ferrimagnetic", "vCPU_hours": 0.64, "longest_run": "Our DFT code, PBE single point (8 atoms, 432 k-points, spin-polarised, light settings): 28 s on 4 vCPUs (Intel Xeon)"}, {"method": "PBEsol", "program": "our DFT code", "values": {"formation energy": -0.122}, "magnetic_order": "ferrimagnetic", "vCPU_hours": 0.68, "longest_run": "Our DFT code, PBEsol single point (8 atoms, 432 k-points, spin-polarised, light settings): 52 s on 4 vCPUs (Intel Xeon)"}, {"method": "PBEsol", "program": "VASP 6.6.1", "values": {"formation energy": -0.121}, "magnetic_order": "ferrimagnetic"}, {"method": "revPBE", "program": "our DFT code", "values": {"formation energy": -0.212}, "magnetic_order": "ferrimagnetic", "vCPU_hours": 0.52, "longest_run": "Our DFT code, revPBE single point with band energies (4 atoms, 3,888 k-points, bands at 370 k-points, spin-polarised): 32 s on 4 vCPUs (Intel Xeon)"}, {"method": "RPBE", "program": "our DFT code", "values": {"formation energy": -0.226}, "magnetic_order": "ferrimagnetic", "vCPU_hours": 0.5, "longest_run": "Our DFT code, RPBE relaxation (8 atoms, 384 k-points, spin-polarised, 9 steps): 28 s on 4 vCPUs (AMD EPYC)"}], "GGAs with dispersion forces": [{"method": "BEEF-vdW", "program": "VASP 6.6.1", "values": {"formation energy": -0.229}, "magnetic_order": "ferrimagnetic"}, {"method": "optB86b-vdW", "program": "VASP 6.6.1", "values": {"formation energy": -0.202}, "magnetic_order": "ferrimagnetic"}, {"method": "optB88-vdW", "program": "VASP 6.6.1", "values": {"formation energy": -0.213}, "magnetic_order": "ferrimagnetic"}, {"method": "PBE+D3", "program": "our DFT code", "values": {"formation energy": -0.2}, "magnetic_order": "ferrimagnetic", "vCPU_hours": 0.72, "longest_run": "Our DFT code, PBE+D3 single point (8 atoms, 432 k-points, spin-polarised, light settings): 59 s on 4 vCPUs (Intel Xeon)"}, {"method": "rev-vdW-DF2", "program": "VASP 6.6.1", "values": {"formation energy": -0.198}, "magnetic_order": "ferrimagnetic"}, {"method": "revPBE+D3", "program": "our DFT code", "values": {"formation energy": -0.2}, "magnetic_order": "ferrimagnetic", "vCPU_hours": 0.74, "longest_run": "Our DFT code, revPBE+D3 relaxation (4 atoms, 4,394 k-points, spin-polarised, 5 steps): 59 s on 4 vCPUs (Intel Xeon)"}, {"method": "rVV10", "program": "VASP 6.6.1", "values": {"formation energy": -0.19}, "magnetic_order": "ferrimagnetic"}, {"method": "vdW-DF-cx", "program": "VASP 6.6.1", "values": {"formation energy": -0.195}, "magnetic_order": "ferrimagnetic", "notes_on_the_results": {"notes": ["Its formation energy is from antiferromagnetic fcc Mn (space group Fm-3m, not its usual form) and fcc Ir (space group Fm-3m)."]}}, {"method": "vdW-DF2", "program": "VASP 6.6.1", "values": {"formation energy": -0.211}, "magnetic_order": "ferrimagnetic"}, {"method": "vdW-DF3-opt2", "program": "VASP 6.6.1", "values": {"formation energy": -0.194}, "magnetic_order": "ferrimagnetic", "notes_on_the_results": {"notes": ["Its formation energy is from antiferromagnetic fcc Mn (space group Fm-3m, not its usual form) and fcc Ir (space group Fm-3m)."]}}, {"method": "BEEF-vdW, with its ensemble's spread", "program": "VASP 6.6.1", "relaxed_again_from": "r²SCAN", "magnetic_order_of_its_ground_state": "ferrimagnetic", "uncertainty_of_the_calculation": {"formation energy": 0.17}, "values": {"formation energy": -0.223}}], "meta-GGAs": [{"method": "LAK", "program": "VASP 6.6.1", "values": {"formation energy": -0.369}, "magnetic_order": "antiferromagnetic"}, {"method": "MS2", "program": "VASP 6.6.1", "notes": ["In our tests on magnetic metals, MS2's runs in VASP on one structure settled in states up to 0.17 eV per atom apart."], "values": {"formation energy": -0.288}, "magnetic_order": "ferrimagnetic", "notes_on_the_results": {"notes": ["Its formation energy is from antiferromagnetic distorted δ-Mn (space group I4/mmm, not its usual form) and fcc Ir (space group Fm-3m)."]}}, {"method": "OFR2", "program": "VASP 6.6.1", "notes": ["In our tests this functional took one or more elements, which it isn't run on, to energies that seem too low by over 0.1 eV per atom. A compound could do the same."], "values": {"formation energy": -0.246}, "magnetic_order": "ferrimagnetic"}, {"method": "revTPSS", "program": "VASP 6.6.1", "notes": ["In our tests this functional took one or more elements, which it isn't run on, to energies that seem too low by over 0.1 eV per atom. A compound could do the same."], "values": {"formation energy": -0.222}, "magnetic_order": "ferrimagnetic"}, {"method": "r²SCAN", "program": "our DFT code", "values": {"formation energy": -0.363, "cohesive energy": 4.57}, "magnetic_order": "ferrimagnetic", "vCPU_hours": 0.39, "longest_run": "Our DFT code, r²SCAN single point (8 atoms, 432 k-points, spin-polarised, light settings): 29 s on 4 vCPUs (Intel Xeon)"}, {"method": "r²SCAN", "program": "VASP 6.6.1", "values": {"formation energy": -0.363, "cohesive energy": 4.56}, "magnetic_order": "ferrimagnetic"}, {"method": "r²SCAN", "program": "ABINIT 10.8.3", "values": {"formation energy": -0.364}, "magnetic_order": "ferrimagnetic"}, {"method": "r²SCAN+D3", "program": "our DFT code", "values": {"formation energy": -0.363}, "magnetic_order": "ferrimagnetic", "vCPU_hours": 0.38, "longest_run": "Our DFT code, r²SCAN+D3 single point (8 atoms, 432 k-points, spin-polarised, light settings): 20 s on 4 vCPUs (AMD EPYC)"}, {"method": "r²SCAN+D4", "program": "our DFT code", "values": {"formation energy": -0.366}, "magnetic_order": "ferrimagnetic", "vCPU_hours": 0.41, "longest_run": "Our DFT code, r²SCAN+D4 relaxation (4 atoms, 3,744 k-points, spin-polarised, 4 steps): 22 s on 16 vCPUs (AMD EPYC)"}, {"method": "r²SCAN+rVV10", "program": "our DFT code", "values": {"formation energy": -0.362, "cohesive energy": 4.86}, "magnetic_order": "ferrimagnetic", "vCPU_hours": 0.5, "longest_run": "Our DFT code, r²SCAN+rVV10 relaxation (4 atoms, 3,744 k-points, spin-polarised, 5 steps): 30 s on 16 vCPUs (AMD EPYC)", "notes_on_the_results": {"notes": ["Its formation energy is from antiferromagnetic δ-Mn (space group Im-3m, lower in r²SCAN+rVV10 than its usual form) and fcc Ir (space group Fm-3m)."]}}, {"method": "SCAN", "program": "VASP 6.6.1", "values": {"formation energy": -0.372}, "magnetic_order": "ferrimagnetic"}, {"method": "r²SCAN+rVV10, corrected for spin–orbit coupling", "program": "our DFT code", "structure_from": "r²SCAN+rVV10", "spin_orbit_shift_from": {"formation energy": "r²SCAN+rVV10+SOC in our DFT code", "cohesive energy": "r²SCAN+rVV10+SOC in our DFT code"}, "values": {"formation energy": -0.358, "cohesive energy": 4.67}, "vCPU_hours": 0.22, "longest_run": "Our DFT code, r²SCAN+rVV10+SOC single point with density of states (4 atoms, 2,662 k-points): 49 s on 16 vCPUs (AMD EPYC)", "notes_on_the_results": {"notes": ["Its formation energy is from antiferromagnetic δ-Mn (space group Im-3m, lower in r²SCAN+rVV10 than its usual form) and fcc Ir (space group Fm-3m)."]}}, {"method": "r²SCAN, corrected for spin–orbit coupling", "program": "our DFT code", "structure_from": "r²SCAN", "spin_orbit_shift_from": {"formation energy": "r²SCAN+SOC in our DFT code", "cohesive energy": "r²SCAN+SOC in our DFT code"}, "values": {"formation energy": -0.359, "cohesive energy": 4.38}, "vCPU_hours": 0.32, "longest_run": "Our DFT code, r²SCAN+SOC single point with density of states (4 atoms, 2,662 k-points): 71 s on 16 vCPUs (Intel Xeon)"}], "hybrid functionals": [{"method": "B3LYP", "program": "our DFT code", "values": {"formation energy": -0.396}, "magnetic_order": "ferrimagnetic", "vCPU_hours": 7.6, "longest_run": "Our DFT code, B3LYP relaxation (4 atoms, 500 k-points, spin-polarised, 7 steps): 12 min on 16 vCPUs (AMD EPYC)"}, {"method": "HSE06", "program": "our DFT code", "values": {"formation energy": -0.328}, "magnetic_order": "ferrimagnetic", "vCPU_hours": 5.1, "longest_run": "Our DFT code, HSE06 relaxation (4 atoms, 500 k-points, spin-polarised, 5 steps): 7.4 min on 16 vCPUs (AMD EPYC)"}, {"method": "HSEsol", "program": "our DFT code", "values": {"formation energy": -0.345}, "magnetic_order": "ferrimagnetic", "vCPU_hours": 5.3, "longest_run": "Our DFT code, HSEsol relaxation (4 atoms, 500 k-points, spin-polarised, 4 steps): 9.2 min on 16 vCPUs (AMD EPYC)"}, {"method": "PBE0", "program": "our DFT code", "values": {"formation energy": -0.347}, "magnetic_order": "ferrimagnetic", "vCPU_hours": 6.5, "longest_run": "Our DFT code, PBE0 relaxation (4 atoms, 500 k-points, spin-polarised, 4 steps): 7.0 min on 16 vCPUs (AMD EPYC)"}, {"method": "r²SCAN0", "program": "our DFT code", "values": {"formation energy": -0.352}, "magnetic_order": "ferrimagnetic", "vCPU_hours": 6.4, "longest_run": "Our DFT code, r²SCAN0 relaxation (4 atoms, 500 k-points, spin-polarised, 5 steps): 7.0 min on 16 vCPUs (AMD EPYC)"}, {"method": "r²SCANh", "program": "our DFT code", "values": {"formation energy": -0.358}, "magnetic_order": "ferrimagnetic", "vCPU_hours": 4.0, "longest_run": "Our DFT code, r²SCANh relaxation (4 atoms, 500 k-points, spin-polarised, 4 steps): 5.9 min on 16 vCPUs (AMD EPYC)"}, {"method": "HSE06, corrected for spin–orbit coupling", "program": "our DFT code", "structure_from": "HSE06", "spin_orbit_shift_from": {"formation energy": "r²SCAN+SOC in our DFT code"}, "values": {"formation energy": -0.323}, "vCPU_hours": 0.22, "longest_run": "Our DFT code, r²SCAN+SOC single point with density of states (4 atoms, 2,304 k-points): 49 s on 16 vCPUs (AMD EPYC)"}], "the RPA": [{"method": "RPA", "program": "VASP 6.6.1", "structure_from": "r²SCAN", "magnetic_order_of_its_ground_state": "ferrimagnetic", "qualified_as": {"formation energy": "from α-Mn"}, "uncertainty_of_the_calculation": {"formation energy": 0.06, "cohesive energy": 0.12}, "notes": ["In our two tests on magnetic alloys the RPA was no surer than r²SCAN.", "The RPA's orbitals, r²SCAN's and not PBEsol's, were chosen here partly because they matched measured energies and volumes slightly better, in tests that may have included this crystal."], "values": {"formation energy": -0.35, "cohesive energy": 4.0}}]}, "without_a_value": [{"methods": ["PBE+U in our DFT code"], "why": "Our set-up doesn't run it: PBE+U's Hubbard U and elements' energies were fitted to oxides, and don't hold in an alloy."}, {"methods": ["r²SCAN-L in VASP"], "why": "Our set-up doesn't run it."}, {"methods": ["AFQMC on cohesion, on r²SCAN in our DFT code"], "why": "Our set-up doesn't run it: As it's set up here, AFQMC walks closed shells at one k-point, so it takes only an insulator without moments, and this crystal isn't one."}, {"methods": ["diffusion Monte Carlo on cohesion, on r²SCAN in our DFT code"], "why": "Our set-up doesn't run it: As it's set up here, diffusion Monte Carlo takes only an insulator without moments, and this crystal isn't one."}], "notes_on_the_results": {"notes_on_several_methods": [{"methods": ["LDA", "AM05", "BLYP", "PBE", "PBEsol", "revPBE", "RPBE", "BEEF-vdW", "optB86b-vdW", "optB88-vdW", "PBE+D3", "rev-vdW-DF2", "revPBE+D3", "rVV10", "vdW-DF-cx", "vdW-DF2", "vdW-DF3-opt2", "MS2", "OFR2", "revTPSS"], "note": "Its ground state is ferrimagnetic by opposed spins, unequal in size or number, on sites that are all alike in the starting structure."}, {"methods": ["BLYP", "PBE", "PBEsol", "revPBE", "RPBE", "BEEF-vdW"], "note": "Its formation energy is from α-Mn (space group I-43m, taken as ferrimagnetic, unlike the real metal) and fcc Ir (space group Fm-3m)."}, {"methods": ["optB86b-vdW", "optB88-vdW", "PBE+D3", "rev-vdW-DF2", "revPBE+D3", "rVV10", "vdW-DF2", "OFR2", "revTPSS"], "note": "Its formation energy is from antiferromagnetic γ-Mn (space group I4/mmm, not its usual form) and fcc Ir (space group Fm-3m)."}, {"methods": ["LAK", "r²SCAN+D3", "r²SCAN+D4", "SCAN", "B3LYP", "HSE06", "HSEsol", "PBE0", "r²SCAN0", "r²SCANh", "HSE06, corrected for spin–orbit coupling"], "note": "Its formation energy is from antiferromagnetic δ-Mn (space group Im-3m, not its usual form) and fcc Ir (space group Fm-3m)."}, {"methods": ["r²SCAN", "r²SCAN, corrected for spin–orbit coupling"], "note": "Its formation energy is from antiferromagnetic δ-Mn (space group Im-3m, lower in r²SCAN than its usual form) and fcc Ir (space group Fm-3m)."}, {"methods": ["SCAN", "B3LYP", "HSE06", "HSE06, corrected for spin–orbit coupling"], "note": "Its relaxed structure has space group P4/mmm."}]}}